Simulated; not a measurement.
{"formula": "Cs7Fe4Te8", "space_group": "Cc", "property": "Bader charges", "method": {"name": "r²SCAN+rVV10, with Bader's analysis of the density", "program": "our DFT code", "known_error": "In our tests on over 100 crystals, our DFT code's and VASP's mean charges of an element differed by 0.01 e in the median, and by about 0.3 e at most, in perchlorates, where our DFT code's match a calculation with all the electrons."}, "notes": ["Sites are numbered by element in the order of the structure's list, and are given only where an element's atoms differ by 0.05 e or more.", "A Bader charge is not an oxidation state: in a salt it's usually smaller, and in an alloy it also counts how the atoms share the space.", "Our own script averages the atoms' charges, and gives any maximum of the density on a bond between two like atoms of a non-metal or metalloid to those atoms.", "The values leave out spin–orbit coupling.", "The remaining notes are on the crystal's structure and ground state.", "r²SCAN's large moments can open a gap in a chalcogenide or pnictide of Fe, Co or Ni that is really a metal, as FeSe is, though a real gap may also be over twice as wide.", "r²SCAN+rVV10 can choose the wrong magnetic order, or give one to a crystal that really has none."], "structure": {"cell": {"a": 20.54, "b": 9.295, "c": 18.146, "beta": 117.91}, "sites": [["Cs", "4a", 0, 0.2326, 0], ["Cs", "4a", 0.0026, 0.2514, 0.2529], ["Cs", "4a", 0.0202, 0.2497, 0.5272], ["Cs", "4a", 0.021, 0.2546, 0.7795], ["Cs", "4a", 0.265, 0.2594, 0.6402], ["Cs", "4a", 0.2663, 0.2469, 0.8815], ["Cs", "4a", 0.2687, 0.2339, 0.4095], ["Fe", "4a", 0.2037, 0.3523, 0.1709], ["Fe", "4a", 0.2153, 0.1307, 0.0624], ["Fe", "4a", 0.3163, 0.3297, 0.1145], ["Fe", "4a", 0.318, 0.1314, 0.2162], ["Te", "4a", 0.1259, 0.03, 0.4387], ["Te", "4a", 0.1269, 0.4931, 0.712], ["Te", "4a", 0.1766, 0.402, 0.018], ["Te", "4a", 0.1794, 0.0825, 0.1838], ["Te", "4a", 0.3425, 0.4031, 0.2678], ["Te", "4a", 0.3534, 0.0625, 0.0958], ["Te", "4a", 0.3963, 0.4969, 0.074], ["Te", "4a", 0.402, 0.0271, 0.8433]], "relaxed_in": "r²SCAN+rVV10", "starting_structure": "a measured one from the Crystallography Open Database"}, "values": {"mean_charges_e": {"Cs": 0.76, "Fe": 0.6, "Te": -0.97}, "charges_of_unlike_sites_e": {"Fe1": 0.67, "Fe2": 0.58, "Fe3": 0.58, "Fe4": 0.57, "Te1": -1.16, "Te2": -1.0, "Te3": -0.79, "Te4": -0.79, "Te5": -0.8, "Te6": -0.86, "Te7": -1.17, "Te8": -1.16}, "mean_basin_volumes_Å3": {"Cs": 41.2, "Fe": 13.9, "Te": 52.2}}, "ground_state": {"method": "r²SCAN+rVV10", "program": "our DFT code", "energy_above_hull_meV_per_atom": 0, "magnetic_order": "antiferromagnetic"}, "notes_on_the_results": {"notes": ["The remaining notes are on the crystal's structure and ground state.", "The crystal's relaxation began in space group C2/c with 38 atoms in the primitive cell, and didn't keep that symmetry."]}, "run_times": {"this_property": ["Our DFT code, r²SCAN+rVV10 single point with Bader charges (38 atoms, 30 k-points, spin-polarised): 11 min on 16 vCPUs (AMD EPYC)."]}}